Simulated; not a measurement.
{"formula": "TlGaSe2", "space_group": "C2/c", "property": "relaxed structure and ground state", "method": {"name": "r²SCAN+rVV10", "program": "dft", "spin_orbit_shift_from": {"band gap": "r²SCAN+rVV10+SOC", "formation energy": "r²SCAN+rVV10+SOC"}, "in_general": "The crystal is relaxed with density functional theory in a plane-wave PAW code, using r²SCAN+rVV10, with spin. That is r²SCAN, a meta-GGA functional, with the nonlocal rVV10 term for dispersion forces. DFT starts from a learned potential's guess (PET-MAD or PET-OMat) where that lies near the starting structure, and from the starting structure too where the guess goes far. A few collinear magnetic orders are tried wherever a moment survives, and the relaxation keeps the starting symmetry unless such an order lowers it. All this is at 0 K, for perfectly ordered crystals, without zero-point energy, spin–orbit coupling or a Hubbard U.", "caveats": ["The edges weren't searched for, so the gap with spin–orbit coupling may be narrower."]}, "values": {"volume_Å3_per_atom": 27.71, "density_g_per_cm3": 6.47, "formation_energy_eV_per_atom": -0.673, "cohesive_energy_eV_per_atom": 3.37, "band_gap_eV": 1.52, "least_direct_gap_eV": 1.61, "formation_energy_with_spin_orbit_eV_per_atom": -0.633, "band_gap_with_spin_orbit_eV": 1.29, "magnetic_order": "none"}, "structure": {"cell": {"a": 10.753, "b": 10.746, "c": 15.628, "beta": 100.84}, "sites": [["Tl", "8f", 0.0471, 0.2002, 0.391], ["Tl", "8f", 0.2165, 0.4426, 0.119], ["Ga", "8f", 0.0999, 0.1839, 0.6622], ["Ga", "8f", 0.1475, 0.4311, 0.8405], ["Se", "4e", 0, 0.4337, 0.25], ["Se", "4e", 0, 0.9546, 0.25], ["Se", "8f", 0.0499, 0.306, 0.9361], ["Se", "8f", 0.2045, 0.0632, 0.5667], ["Se", "8f", 0.2391, 0.1936, 0.2469]], "relaxed_in": "r²SCAN+rVV10", "starting_structure": "a measured one from the Crystallography Open Database", "before_relaxation": {"space_group": "C2/c", "cell": {"a": 10.779, "b": 10.776, "c": 15.663, "beta": 99.99}, "sites": [["Tl", "8f", 0.0353, 0.1891, 0.386], ["Tl", "8f", 0.2156, 0.4377, 0.1136], ["Ga", "8f", 0.1, 0.191, 0.662], ["Ga", "8f", 0.145, 0.438, 0.839], ["Se", "4e", 0, 0.426, 0.25], ["Se", "4e", 0, 0.946, 0.25], ["Se", "8f", 0.048, 0.312, 0.938], ["Se", "8f", 0.207, 0.062, 0.571], ["Se", "8f", 0.238, 0.19, 0.248]]}}, "measured": ["Measured at an unlisted temperature: a = 10.779 Å, b = 10.776 Å, c = 15.663 Å and β = 99.99° (Johnsen et al., Chemistry of Materials, 2011; COD 4000782). The relaxed volume is 1.0% smaller. In the measured cell, the relaxed fractional coordinates put every atom within 0.19 Å of its measured place."], "notes_on_the_results": {"notes": ["Relaxed TlGaSe₂: space group C2/c, 32 atoms in the primitive cell, 27.71 Å³ per atom, 6.47 g/cm³", "Neighbours: Tl1 has 7 Se at 3.28 to 3.66 Å and 2 Tl at 3.78 and 3.83 Å [1 more Se at 4.05 Å]. Tl2 has 8 Se (6 at 3.32 to 3.43 and 2 at 3.87 to 3.91 Å), 2 Tl at 3.78 and 3.83 Å and 2 Ga at 3.86 and 3.92 Å. Ga1 and Ga2 have 4 Se at 2.39 to 2.41 Å [GaSe₄ tetrahedron, angles 104 to 114°]. Se1, Se2 and Se5 have 2 Ga at 2.40 to 2.41 Å (104 to 106° apart) and 4 Tl at 3.31 to 3.41 Å. Se3 has 2 Ga at 2.39 and 2.40 Å (103° apart) and 4 Tl (2 at 3.28 to 3.41 and 2 at 3.87 to 3.91 Å). Se4 has 2 Ga at 2.40 and 2.41 Å (106° apart) and 3 Tl (1 at 3.29, 1 at 3.43 and 1 at 3.66 Å). The shortest Ga–Ga distance is 3.75 Å.", "DFT ends in this structure both from the starting structure and from a learned potential's guess.", "Formation energy: −0.673 eV per atom, from hcp Tl (space group P6_3/mmc), α-Ga (space group Cmce) and trigonal Se (space group P3_121).", "Magnetism: no moments survive from a start with parallel spins.", "Band gap (r²SCAN+rVV10): 1.52 eV, indirect, from Γ to a point near k = (0, 0.24, 0). At their nearest, the two edges' k-points lie 0.14 Å⁻¹ apart. The least direct gap is 1.61 eV, at a point near k = (0, 0.13, 0). Here k is in the reciprocal axes of the conventional cell.", "Band gap in r²SCAN+rVV10, with spin–orbit coupling: 1.29 eV, against 1.52 eV without it. The edges weren't searched for, so the gap with it may be narrower. With it the least direct gap is 1.37 eV.", "In r²SCAN+rVV10 the coupling raises the formation energy by 0.040 eV per atom, to −0.633."]}, "run_times": {"this_calculation": ["The learned potential PET-MAD, first guess at the structure, which DFT may not use (32 atoms): 17 s on 4 vCPUs (Intel Xeon).", "r²SCAN+rVV10 single point, 2 runs (32 atoms, 16 k-points, spin-polarised): 14 to 20 s each on 16 vCPUs (AMD EPYC).", "r²SCAN+rVV10 single point (32 atoms, 9 k-points): 21 s on 4 vCPUs (AMD EPYC).", "r²SCAN+rVV10 relaxation, 5 runs (32 atoms): from 11 s (9 k-points, 3 steps) to 38 s (16 k-points, 8 steps) on 16 vCPUs (AMD EPYC), summing to 2.0 min.", "r²SCAN+rVV10 single point with band energies, 4 runs (32 atoms, 16 k-points): from 13 s (bands at 9 k-points) to 28 s (bands at 52 k-points) on 16 vCPUs (AMD EPYC), summing to 85 s.", "r²SCAN+rVV10+SOC single point with band energies (32 atoms, 9 k-points, bands at 14 k-points): 70 s on 16 vCPUs (AMD EPYC).", "Together these used 85 vCPU-minutes."]}}